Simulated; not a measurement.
{"formula": "Cu2MnSiSe4", "space_group": "Pmn2_1", "property": "piezoelectric response", "method": {"name": "r²SCAN, from the Berry phases and stresses of strained cells, the Born charges and the vibrations at Γ, at 0 K, with those charges from Berry phases, and with the electronic permittivity in HSE06, in its magnetic order and averaged over that order's domains", "program": "dft", "known_error": "In our tests of r²SCAN on three crystals like wurtzite, d₃₃ was 2 to 20% from the measured one, and a soft crystal's coefficients, or those whose electrons' and atoms' parts largely cancel, can be much further off; none of those tests was on a magnet."}, "notes": ["Perturbation theory here doesn't take r²SCAN with spin, so the electronic permittivity, on which k² and g rest in part, is HSE06's. In our tests HSE06's electronic permittivity was 5% below the measured one in MnO, and 7 to 25% below PBEsol+U's in four oxides.", "The coefficients are the independent ones of one structural domain, in Voigt's notation, with x along a and y in the plane of a and b. e is for a held strain, and d for a free crystal. Both change sign in the inverted crystal.", "The remaining notes are on the crystal's structure and ground state.", "r²SCAN can choose the wrong magnetic order, or give one to a crystal that really has none."], "caution": "Some of these results are doubtful; see the notes after them.", "values": {"largest_longitudinal_e_C_per_m2": 0.17, "largest_longitudinal_d_pC_per_N": 2.4, "largest_shear_d_pC_per_N": 3.1, "size_of_hydrostatic_d_pC_per_N": 0.3, "largest_longitudinal_g_mV_m_per_N": 29.7, "largest_thickness_coupling_k2_percent": 0.3, "largest_shear_thickness_coupling_k2_percent": 0.4, "largest_clamped_film_e31f_C_per_m2": 0.18, "largest_harvesting_figure_GPa": 0.39, "e_C_per_m2": {"e15": 0.0, "e24": 0.04, "e31": 0.11, "e32": 0.09, "e33": -0.17}, "d_pC_per_N": {"d15": 0.0, "d24": 1.7, "d31": 1.6, "d32": 1.1, "d33": -2.4}, "elastic_constants_GPa": {"C11": 103, "C12": 51.6, "C13": 45.0, "C22": 97.7, "C23": 44.0, "C33": 122, "C44": 21.5, "C55": 21.5, "C66": 22.6}}, "structure": {"cell": {"a": 7.906, "b": 6.755, "c": 6.498}, "sites": [["Cu", "4b", 0.2521, 0.1765, 0], ["Mn", "2a", 0, 0.6544, 0.0099], ["Si", "2a", 0, 0.3257, 0.5094], ["Se", "2a", 0, 0.3085, 0.1552], ["Se", "2a", 0, 0.6488, 0.6181], ["Se", "4b", 0.2343, 0.161, 0.6314]], "relaxed_in": "r²SCAN", "starting_structure": "a calculated one from the Materials Project"}, "ground_state": {"method": "r²SCAN", "program": "dft", "energy_above_hull_meV_per_atom": 3, "magnetic_order": "antiferromagnetic"}, "notes_on_the_results": {"notes": ["Those differ slightly, which adds to the error of any difference between the runs, and can by itself fail a check.", "The longitudinal e is largest in size along c, at −0.17 C/m². Of that, +0.61 comes from the electrons with the atoms held, and −0.78 from the atoms' shifts.", "A plate's most nearly longitudinal thickness vibration has a coupling k² of up to 0.3%, with the plate's normal along c. Along it, the static permittivity with the cell held is 9.0, and the stiffness against stretching is 122 GPa. A shear thickness vibration's k² is up to 0.4%, with the normal along (x, y, z) = (0.59, 0.00, 0.80). Its motion is along (x, y, z) = (0.86, 0.00, −0.50), with an e of 0.10 C/m² in size and a stiffness at zero field of 31.9 GPa. The static permittivity along that normal is 8.8.", "In a film that its substrate holds in the plane, the transverse coefficient e₃₁,f, which is the charge on its faces for a stretch in the plane, is up to 0.18 C/m² in size, with the film's normal along c. With that normal, e₃₁,f is +0.18 C/m² for a stretch along (x, y, z) = (1.00, 0.00, 0.00), against +0.15 for one across that. Of the +0.18, −0.47 comes from the electrons with the atoms held, and +0.65 from the atoms' shifts. The harvesting figure e₃₁,f²/ε is up to 0.39 GPa, with the normal along c, where the film's relative permittivity is 9.0.", "In size, the largest longitudinal d is 2.4 pC/N, along c. The largest voltage coefficient g of a plate with electrodes on its faces, which is d over the free crystal's permittivity, both along its normal, is 29.7 mV m/N, along c. The largest shear coefficient of any cut is 3.1 pC/N in size, with the field along (x, y, z) = (0.00, 0.53, 0.85), and the shear in a plane that contains the field. The hydrostatic coefficient, which is the polarisation that an equal pressure on all sides gives, is 0.3 pC/N in size. For a field along the polar axis, in whichever sense gives the larger result, the least of the three principal strain coefficients is −1.6 pC/N.", "The electrons' and the atoms' parts largely cancel, so e and the figures that follow from it are rough.", "For comparison, the crystal was relaxed again and calculated wholly in PBEsol, with a U of 3.9 eV on Mn. Its volume there is 1.1% smaller. Its gap on the k-mesh is then 0.87 eV. That gives a largest longitudinal e of 0.17 C/m² and d of 2.5 pC/N. That relaxation, and any run in PBEsol with phonons or Berry phases, count in this record's times, but not in its values.", "The remaining notes are on the crystal's structure and ground state.", "Without a U, the gap in r²SCAN of a compound with moments on an open d shell can be several times too narrow."]}, "run_times": {"this_property": ["r²SCAN finite-difference Γ-point phonons with their ground state (32 atoms, 32 k-points, spin-polarised): 2.2 h on 16 vCPUs (AMD EPYC).", "r²SCAN single point with Berry-phase polarisation, 49 runs (32 atoms, 96 k-points, spin-polarised): 19 to 31 min each on 16 vCPUs (AMD EPYC), summing to 19 h.", "HSE06 single point (32 atoms, 16 k-points, spin-polarised): 4.4 min on 16 vCPUs (AMD EPYC).", "HSE06 DFPT permittivity and Born charges with their ground state (32 atoms, 16 k-points, further k-points of its own for the field's response, spin-polarised): 2.7 h on 32 vCPUs (AMD EPYC).", "r²SCAN single point with Berry-phase polarisation, 9 runs (32 atoms, 80 k-points, spin-polarised): 68 s to 2.2 min each on 16 vCPUs (AMD EPYC), summing to 14 min.", "PBEsol+U single point (32 atoms, 16 k-points, spin-polarised): 48 s on 4 vCPUs (AMD EPYC).", "PBEsol+U single point, 2 runs (32 atoms, spin-polarised): 45 s (54 k-points) and 57 s (64 k-points) on 16 vCPUs (AMD EPYC).", "PBEsol+U relaxation (32 atoms, 32 k-points, spin-polarised, 6 steps): 55 s on 16 vCPUs (AMD EPYC).", "PBEsol+U single point with band energies, 2 runs (32 atoms, 54 k-points, spin-polarised): 39 s (bands at 6 k-points) and 4.5 min (bands at 91 k-points) on 16 vCPUs (AMD EPYC).", "PBEsol+U DFPT Γ-point phonons, permittivity and Born charges with their ground state (32 atoms, 32 k-points, spin-polarised): 5.4 h on 32 vCPUs (Intel Xeon).", "PBEsol+U single point with Berry-phase polarisation, 9 runs (32 atoms, 175 k-points, spin-polarised): 8.8 to 25 min each on 32 vCPUs, summing to 2.6 h.", "Together these used 693 vCPU-hours."]}}